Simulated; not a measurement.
{"formula": "SnTe", "space_group": "Fm-3m", "property": "the formation energy and the cohesive energy", "method": {"name": "the RPA on formation and cohesion, starting from the crystal as relaxed in r²SCAN+rVV10", "program": "VASP 6.6.1", "as_run": ["VASP calculated the energy by the RPA, with exact exchange, on r²SCAN's orbitals, for the structure that r²SCAN+rVV10 relaxed, and moved no atom."], "by_quantity": ["formation energy: RPA; from white Sn", "cohesive energy: RPA"], "in_general": "Exact exchange plus correlation in the random-phase approximation (RPA), on r²SCAN's orbitals, for the relaxed crystal, its elements and most free atoms, without vibrations. It takes metals and magnets. In our tests it missed 41 measured formation enthalpies by 0.05 eV per atom on average, and r²SCAN by 0.07. Twelve light insulators' cohesive energies were 0.1 to 0.4 eV per atom below the measurements in Goldzak et al. (2022). VASP gives the exchange and correlation energies. In a second check, our DFT code repeats them for the crystal and most elements, but no free atom. Our own scripts combine and extrapolate runs with several cutoffs, k-meshes, boxes and frozen cores.", "caveats": ["The error is judged from the changes with the k-mesh and from tests against a second program. The cohesive energy's error also has an allowance for the free atoms, which is largest, and partly a guess, for an open d shell. Both errors leave out the RPA's own error.", "The RPA's orbitals, r²SCAN's and not PBEsol's, were chosen here partly because they matched measured energies and volumes slightly better, in tests that may have included this crystal."]}, "notes": ["VASP calculated the energy by the RPA, with exact exchange, on r²SCAN's orbitals, for the structure that r²SCAN+rVV10 relaxed, and moved no atom.", "The error is judged from the changes with the k-mesh and from tests against a second program. The cohesive energy's error also has an allowance for the free atoms, which is largest, and partly a guess, for an open d shell. Both errors leave out the RPA's own error. Between two forms of one formula the elements cancel, which usually leaves an error of 0.01 to 0.025 eV per atom. The calculations went as far as 216 k-points for SnTe."], "values": {"formation_energy_by_the_RPA_in_eV_per_atom": "-0.3 (from white Sn)", "cohesive_energy_by_the_RPA_in_eV_per_atom": 3.05}, "structure": {"cell": {"a": 6.33}, "sites": [["Sn", "4a", 0, 0, 0], ["Te", "4b", 0.5, 0.5, 0.5]], "relaxed_in": "r²SCAN+rVV10", "starting_structure": "a measured one from the Crystallography Open Database"}, "notes_on_the_results": {"notes": ["Formation energy by the RPA: −0.30 ± 0.03 eV per atom, from white Sn (space group I4_1/amd) and trigonal Te (space group P3_121), whose energies were found beforehand. Solid Sn and Te are as r²SCAN+rVV10 relaxed them.", "r²SCAN+rVV10 itself gives a formation energy of −0.283 eV per atom, from grey Sn (space group Fd-3m).", "Cohesive energy by the RPA: 3.05 ± 0.06 eV per atom, from free atoms, without zero-point motion. For comparison, it gives 3.28 for white Sn and 2.22 for trigonal Te, in eV per atom.", "r²SCAN+rVV10 itself gives a cohesive energy of 3.27 eV per atom. On the same structure as the RPA, exact exchange alone gives 0.9 eV per atom. All of these leave out spin–orbit coupling, which lowers a free atom of Sn or Te, whose shell is open. That alone would make a measured cohesive energy lower, by up to about 0.28 eV per atom."], "on_the_method": {"uncertainty_of_the_calculation": {"formation energy": "0.03 eV per atom", "cohesive energy": "0.06 eV per atom"}}}, "run_times": {"this_calculation": ["Choice of k-meshes: 1 s on 4 vCPUs (AMD EPYC).", "VASP, r²SCAN ground state (2 atoms, 18×18×18 k-mesh): 46 s on 16 vCPUs (AMD EPYC).", "VASP, RPA@r²SCAN total energy with its ground state (2 atoms, 32 k-points, 400 eV cutoff, all bands, 267 eV response cutoff): 2.6 min on 16 vCPUs (AMD EPYC).", "VASP, EXX@r²SCAN energy with its ground state, 2 runs (2 atoms, 32 k-points): 26 to 27 s each on 16 vCPUs (Intel Xeon).", "VASP, RPA@r²SCAN total energy at reduced cutoffs with its ground state, 3 runs (2 atoms, 320 eV cutoff, bands to 139 eV, 95 eV response cutoff): from 48 s (32 k-points) to 2.0 min (6×6×6 k-mesh) on 16 vCPUs, summing to 3.9 min.", "Together these used 2.2 vCPU-hours."]}}